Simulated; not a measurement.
{"formula": "Mg2CdSeS2", "space_group": "Cmc2_1", "property": "point defect", "of": {"defect": "Mg on Cd's site"}, "method": {"name": "HSE06 supercell at one k-point, with the atoms held where r²SCAN+rVV10 left them after a search in PBEsol, and corrected for its size", "program": "VASP 6.6.1, with our DFT code for the band gap and the permittivities, and pydefect 0.10.1 for the correction", "known_error": "This sort of defect wasn't checked systematically, but donors' levels deeper than 0.1 eV were 0.3 eV from measured ones on average, and anion vacancies' 0.5 eV."}, "notes": ["Charges from +2 to −2 were calculated, in a supercell of 48 atoms whose images lie 9.7 Å apart. There, at one mean-value k-point, away from Γ, VASP relaxed 17 defect structures with PBEsol, and then, with r²SCAN+rVV10, the best at each charge that the defect held. A relaxation stops, often at its first step in the second functional, once it is predicted to gain under 4 meV more in the first or 8 meV in the second, and that gain is counted. One that runs out of steps may have up to 50 meV left. The size correction (after Kumagai and Oba) uses a static permittivity of 7.0 to 7.7 by axis.", "An electron that might trap itself beside it wasn't sought. Only the nearest neighbours are listed, so longer bonds may be left out.", "The remaining notes are on the crystal's structure and ground state.", "The gap in r²SCAN+rVV10 is typically 20 to 30% too narrow, by our tests."], "caution": "Some of these results are doubtful; see the notes after them.", "values": {"host_band_gap_eV": 3.44, "stable_charges": [0], "further_charges_may_be_stable": true, "transition_levels": []}, "structure": {"cell": {"a": 12.379, "b": 7.112, "c": 6.644}, "sites": [["Mg", "8b", 0.1739, 0.1601, 0], ["Cd", "4a", 0, 0.3201, 0.4829], ["Se", "4a", 0, 0.3205, 0.8823], ["S", "8b", 0.1735, 0.1604, 0.3684]], "relaxed_in": "r²SCAN+rVV10", "starting_structure": "a calculated one from the Alexandria database"}, "ground_state": {"method": "r²SCAN+rVV10", "program": "our DFT code", "energy_above_hull_meV_per_atom": 59, "magnetic_order": "none"}, "notes_on_the_results": {"notes": ["VASP then ran HSE06 on two of the defect's structures and on the perfect cell, with the atoms held. Those are the states that were stable in r²SCAN or might become so, and the hybrid hasn't tested any other charge. The valence-band top is the perfect cell's highest level, moved by r²SCAN's step from its k-point to the true top, and the gap of 3.4 eV is HSE06's by our DFT code.", "The study in r²SCAN has these doubts. A hole traps itself beside it by 0.30 eV, and in the perfect crystal by 0.27 eV, so the defect hardly binds it, and the energy and levels at a charge of +1 aren't counted. The hybrid ran only on its structures, so a level beside a charge of +1 isn't settled here either.", "The defect is neutral at every Fermi level, with no level found in the gap. No positive state was found to be stable in the gap (though the crossing (+1/0) lies only 0.18 eV inside the valence band). No negative state was found to be stable in the gap.", "Counting from the valence-band top, the study from r²SCAN+rVV10's energies, in the same gap, has (+1/0) at 0.30 eV. That study's energy at a charge of +1 isn't plain r²SCAN's, whose self-interaction tends to spread a carrier. The trapped hole's energy is taken from its orbital, as calculated in the same structure without that carrier. Not all of that study's levels are settled.", "At a charge of 0, it has 2 S at 2.48 Å and 2 Se at 2.60 Å, where Cd had 2 S at 2.55 Å and 2 Se at 2.65 Å.", "HSE06 often makes so wide a gap too narrow, by a few tenths of an eV or, in the widest, by over 2 eV, so levels may lie further from one edge or both than is given, and one just inside the true gap may be missed."]}, "run_times": {"this_property": ["Our DFT code, r²SCAN single point, 2 runs (12 atoms): 8 s (36 k-points) and 43 s (128 k-points) on 4 vCPUs.", "Our DFT code, r²SCAN single point with band energies, 3 runs (12 atoms): from 18 s (36 k-points, bands at 4 k-points) to 36 s (36 k-points, bands at 63 k-points) on 4 vCPUs (Intel Xeon), summing to 77 s.", "Our DFT code, HSE06 single point with band energies (12 atoms, 36 k-points, bands at 1 k-point): 70 s on 16 vCPUs (Intel Xeon).", "Our DFT code, r²SCAN DFPT Γ-point phonons, permittivity and Born charges with their ground state (12 atoms, 72 k-points, further k-points of its own for the field's response): 35 s on 16 vCPUs (AMD EPYC).", "pydefect, finite-size charge corrections, 20 runs: 2 to 5 s each on 4 vCPUs, summing to 53 s.", "Its runs, timed or not, include those on the perfect crystal, and the semilocal search for the defect's structures."]}}